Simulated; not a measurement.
{"formula": "Ag2TeS3", "space_group": "Cc", "property": "point defect", "of": {"defect": "Ag vacancy", "site": ["Ag", "4a", 0.004, 0.2808, 0.455]}, "method": {"name": "r²SCAN supercell at one k-point, searched from several starting structures in PBEsol, corrected for its size, and set against HSE06's band edges", "program": "VASP 6.6.1, with our DFT code for the band edges and the permittivity, and pydefect 0.10.1 for the correction"}, "notes": ["Charges from +1 to −1 were calculated, in a supercell of 48 atoms whose images lie 11.4 Å apart. There, at one mean-value k-point, away from Γ, VASP relaxed nine defect structures with PBEsol, and then, with r²SCAN, the best at each charge that the defect held. A relaxation stops, often at its first step in the second functional, once it is predicted to gain under 4 meV more in the first or 8 meV in the second, and that gain is counted. One that runs out of steps may have up to 50 meV left. The size correction (after Kumagai and Oba) uses a static permittivity of 10.0 to 14.6 by axis. Of two sites it is on the one that is lowest at a charge of −1, by 0.08 eV in PBEsol. Its other charges were started only there, and on another site its levels may differ.", "Only the nearest neighbours are listed, so longer bonds may be left out.", "The remaining notes are on the crystal's structure and ground state.", "r²SCAN puts Cu's and Ag's filled d levels too high, so such a compound's gap is typically 0.6 to 1.1 eV too narrow, and can close."], "caution": "Some of these results are doubtful; see the notes after them.", "values": {"host_band_gap_eV": 2.27, "stable_charges": [1, -1], "further_charges_may_be_stable": true, "transition_levels": [{"charges": "+1/-1", "above_valence_band_eV": 0.29, "below_conduction_band_eV": 1.98}], "formation_energy_with_fermi_level_at_valence_band_top_eV": {"+1": 0.75, "-1": 1.34}, "formation_energy_with_fermi_level_in_mid_gap_eV": 0.2, "growth_for_these_energies": {"favours_the_defect": "most", "chemical_potentials_from_elements_at_0_K_eV": {"Ag": -0.27}, "in_equilibrium_with": ["elemental S", "elemental Te"]}, "opposite_growth": {"chemical_potentials_from_elements_at_0_K_eV": {"Ag": -0.15}, "in_equilibrium_with": ["elemental Te", "solid Ag₂S from the Materials Project"], "adds_to_formation_energy_eV": 0.12}}, "structure": {"cell": {"a": 6.832, "b": 11.562, "c": 7.987, "beta": 115.79}, "sites": [["Ag", "4a", 0, 0.0499, 0], ["Ag", "4a", 0.004, 0.2808, 0.455], ["Te", "4a", 0.0149, 0.3954, 0.9857], ["S", "4a", 0.2308, 0.2287, 0.1007], ["S", "4a", 0.2598, 0.4601, 0.6801], ["S", "4a", 0.281, 0.128, 0.6375]], "relaxed_in": "r²SCAN", "starting_structure": "a measured one from the Crystallography Open Database"}, "ground_state": {"method": "r²SCAN", "program": "our DFT code", "energy_above_hull_meV_per_atom": 0, "magnetic_order": "none"}, "notes_on_the_results": {"notes": ["Aligned by the mean electrostatic potential, HSE06's valence-band top lies 0.47 eV below r²SCAN's, and its conduction-band bottom 0.23 eV above r²SCAN's, whose gap is 1.57 eV with the supercell's settings. These values leave out spin–orbit coupling, which narrows the ground state's gap by 0.04 eV. Unless it is said below, a deep level stays put while those edges move, so its depth changes by that edge's shift.", "The level (+1/−1) takes more than one electron at once (negative U), and there the charge 0 lies 0.13 eV higher by a hydrogen-like estimate.", "At a charge of −1, its 4 nearest S (at first 2.54 to 2.80 Å away) move about 0.05 Å outwards. At a charge of +1, one S atom nearby moves 1.7 Å, and then has 1 S at 2.00 Å.", "With the Fermi level at the conduction-band bottom, Te on Ag's site and a distant vacancy of Te together cost 0.9 eV less, so there this vacancy may turn into such a pair.", "With the Fermi level less than 0.94 eV below the conduction-band bottom its energy is below zero, so it would form until it had pushed the Fermi level back."], "on_the_method": {"known_error": "This sort of defect wasn't checked systematically, but donors' levels deeper than 0.1 eV were 0.4 eV from measured ones on average, and anion vacancies' 0.6 eV; formation energies were 0.5 eV off for Schottky and Frenkel pairs, nearly all in halides, and a like calculation of neutral oxygen vacancies was 0.8 eV off."}}, "run_times": {"this_property": ["Our DFT code, r²SCAN single point (12 atoms, 36 k-points): 12 s on 4 vCPUs (Intel Xeon).", "Our DFT code, HSE06 single point with band energies (12 atoms, 36 k-points, bands at 3 k-points): 1.9 min on 16 vCPUs (Intel Xeon).", "Our DFT code, r²SCAN single point with band energies (12 atoms, 84 k-points, bands at 4 k-points): 25 s on 4 vCPUs (Intel Xeon).", "Our DFT code, r²SCAN DFPT Γ-point phonons, permittivity and Born charges with their ground state (12 atoms, 63 k-points, further k-points of its own for the field's response): 84 s on 16 vCPUs (AMD EPYC).", "pydefect, finite-size charge corrections, 8 runs: 2 to 3 s each on 4 vCPUs (AMD EPYC), summing to 22 s.", "Its runs, timed or not, include those on the perfect crystal, and any on an element, but not those behind its hull of competing phases."]}}